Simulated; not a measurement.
{"formula": "LaY2ScAs4", "space_group": "P2/m", "property": "Bader charges", "method": {"name": "r²SCAN+rVV10, with Bader's analysis of the density", "program": "our DFT code", "known_error": "In our tests on over 100 crystals, our DFT code's and VASP's mean charges of an element differed by 0.01 e in the median, and by about 0.3 e at most, in perchlorates, where our DFT code's match a calculation with all the electrons."}, "notes": ["A Bader charge is not an oxidation state: in a salt it's usually smaller, and in an alloy it also counts how the atoms share the space.", "Our own script averages the atoms' charges, and gives any maximum of the density on a bond between two like atoms of a non-metal or metalloid to those atoms.", "Electrons between the atoms, as in an electride, count as an atom's unless the density has a maximum there."], "structure": {"cell": {"a": 7.129, "b": 4.124, "c": 7.14, "beta": 109.41}, "sites": [["La", "1a", 0, 0, 0], ["Y", "1f", 0, 0.5, 0.5], ["Y", "1g", 0.5, 0, 0.5], ["Sc", "1e", 0.5, 0.5, 0], ["As", "2m", 0.2638, 0, 0.7549], ["As", "2n", 0.2641, 0.5, 0.2546]], "relaxed_in": "r²SCAN+rVV10", "starting_structure": "a calculated one from the Alexandria database"}, "values": {"mean_charges_e": {"La": 1.63, "Y": 1.81, "Sc": 1.71, "As": -1.74}, "mean_basin_volumes_Å3": {"La": 21.2, "Y": 15.7, "Sc": 12.2, "As": 33.3}}, "ground_state": {"method": "r²SCAN+rVV10", "program": "our DFT code", "energy_above_hull_meV_per_atom": 62, "magnetic_order": "none"}, "run_times": {"this_property": ["Our DFT code, r²SCAN+rVV10 single point with Bader charges (8 atoms, 420 k-points): 15 s on 16 vCPUs (AMD EPYC)."]}}